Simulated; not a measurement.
{"formula": "Mg8AgIn2", "space_group": "P4/mmm", "property": "plasma frequency and Fermi velocity", "method": {"name": "r²SCAN", "program": "The DFT code and BoltzTraP2 26.3.1", "known_error": "In our tests on 28 metals, its plasma frequencies missed the measured ones by 13% in the median and were mostly too high, most of all in the magnets Fe and FeSn, at 1.7 and 2.6 times the measured."}, "notes": ["BoltzTraP2 interpolated the bands from 1350 irreducible k-points. The sums over the Fermi surface are at 300 K, without spin–orbit coupling. The plasma frequency is Drude's, unscreened. All electrons are taken to have one mean free path λ, which isn't calculated. Correlations that make electrons heavier are left out."], "structure": {"cell": {"a": 4.581, "c": 11.716}, "sites": [["Mg", "2e", 0, 0.5, 0.5], ["Mg", "2g", 0, 0, 0.3188], ["Mg", "4i", 0, 0.5, 0.1343], ["Ag", "1c", 0.5, 0.5, 0], ["In", "2h", 0.5, 0.5, 0.3155]], "relaxed_in": "r²SCAN", "starting_structure": "a calculated one from the Alexandria database"}, "values": {"plasma_frequency_eV": 6.32, "rms_fermi_velocity_1e5_m_per_s": 10.2, "resistivity_times_mean_free_path_1e-16_ohm_m2": 13.0, "lowest_plasma_frequency_eV": 5.94, "highest_plasma_frequency_eV": 6.5, "resistivity_times_mean_free_path_along_best_axis_1e-16_ohm_m2": 12.3, "resistivity_times_mean_free_path_along_worst_axis_1e-16_ohm_m2": 14.7}, "ground_state": {"method": "r²SCAN", "program": "dft", "energy_above_hull_meV_per_atom": 47, "magnetic_order": "none"}, "notes_on_the_results": {"notes": ["The plasma frequency is 6.50 eV in the ab plane and 5.94 along c, with a root mean square of 6.32. On their own k-mesh, these sums have 0.33 states per eV and atom at the Fermi level.", "The resistivity times λ is 12.3 × 10⁻¹⁶ Ω m² in the ab plane and 14.7 along c, with a harmonic mean of 13.0."]}, "run_times": {"this_property": ["r²SCAN single point with band energies (11 atoms, 196 k-points, bands at 40 k-points): 17 s on 4 vCPUs (AMD EPYC).", "r²SCAN single point with band energies, 8 runs (11 atoms, 196 k-points): from 9 s (bands at 320 k-points) to 30 s (bands at 1,350 k-points) on 16 vCPUs (AMD EPYC), summing to 2.0 min.", "BoltzTraP2, band interpolation and Boltzmann transport, 5 runs (11 atoms, 8 bands): from 15 s (40 irreducible k-points) to 34 s (1,350 irreducible k-points) on 4 vCPUs (AMD EPYC), summing to 1.8 min.", "Together these used 41 vCPU-minutes."]}}